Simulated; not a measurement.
{"material": "amorphous As₂₅Ge₂₄Te₅₁", "family": "infrared chalcogenide glasses", "design": {"base": "Te", "second": "As", "second_percent": 25, "third": "Ge", "third_percent": 24, "fourth": null, "fourth_percent": 0}, "nominal_atomic_percent": {"As": 25.0, "Ge": 24.0, "Te": 51.0}, "method": "One cell of this glass, which learned potentials quenched from the melt and DFT then relaxed. One cell's values scatter about the glass's. The melts were cooled under a load, which was chosen to bring six trial glasses near their measured densities. So fast a quench leaves more disorder than a real glass has, and the composition may really crystallise or unmix. VASP then calculated the cells in r²SCAN+rVV10 at one k-point, without spin. A learned potential proposes how the ions follow a strain or a field, and directions in which it slides are pinned. That can leave one cell's modulus a fifth too high. The moduli are Voigt's averages, an upper bound. Neighbours are counted within 0.4 Å of the sum of their covalent radii but not across four-membered rings, and their means are over the atoms. The mean bond length averages each kind of bond's median. The formation energy is from the elements' crystals and molecules, with no correction. The electrons' responses are plain r²SCAN's. The spectrum is of independent electrons on a finer mesh, with the empty bands raised by HSE06's shift. Tauc's line is fitted where α is 100,000 to 400,000 per cm. The index is at 1550 nm, from that spectrum alone. The index leaves out the defects' absorption, below the Tauc gap or under 0.25 eV in r²SCAN. A nearly gapless cell's index can be a fifth from the others'.", "check_against_measurements": {"summary": "Against measurements on chalcogenide films and glasses, this method's mean error, and its root-mean-square error in a change, were: density 3% low and 4% (32 cases, and 1 with no value); Young's modulus 14% low and 20% (32 cases); index 7% high and 11% (18 cases); dielectric constant κ 4% high and 24% (8 cases, and 2 with no value); Tauc gap 22% low and 29% (27 cases). Over amorphous materials of all sorts, they were 1% high and 2% for 50 bond lengths, and 1% high and 13% for 53 coordination numbers. Between like materials the Tauc gap did no better than predicting no change. There were too few cases to judge dielectric constant κ. No formation energy or thermal conductivity was compared.", "properties": {"density": {"bar": "met", "least_change_taken_as_resolved": "10%"}, "Young's modulus": {"bar": "missed, with an error in a change of 20%, against a bar of 13% and 44% for predicting no change", "least_change_taken_as_resolved": "22%"}, "refractive index": {"bar": "missed, with an error in a change of 11%, against a bar of 3.5% and 22% for predicting no change", "least_change_taken_as_resolved": "13%"}, "mean bond length": {"bar": "missed, with an error in a change of 2.7% among films, against a bar of 2% and 22% for predicting no change", "least_change_taken_as_resolved": "4%"}, "mean coordination number": {"bar": "missed, with an error in a change of 13% (15% among films), against a bar of 10% and 69% for predicting no change", "least_change_taken_as_resolved": "17%"}}, "failed": {"Tauc gap, between like materials": "an error in a change of 29%, against a bar of 9% and 24% for predicting no change"}}, "atoms_in_the_cell": {"As": 24, "Ge": 23, "Te": 49}, "density_g_per_cm3": 5.252, "youngs_modulus_gpa": 22.83, "mean_coordination": 2.729, "mean_bond_length_angstrom": 2.609, "formation_energy_ev_per_atom": 0.069, "static_dielectric_constant": 22.85, "refractive_index": 4.15, "tauc_gap_ev": 0.735, "bulk_modulus_gpa": 17.124, "shear_modulus_gpa": 8.933, "electronic_dielectric_constant": 14.411, "hse06_gap_between_levels_at_gamma_ev": 0.688, "failures": [], "structure_from_the_learned_potential": {"cubic_cell_side_angstrom": 14.483, "positions_angstrom": {"As": [[5.34, 7.963, 2.322], [7.257, 9.684, 11.29], [12.699, 7.55, 8.32], [9.973, 5.554, 10.83], [9.823, 11.819, 8.991], [6.661, 7.527, 10.196], [5.959, 4.55, 12.965], [10.469, 1.456, 0.242], [4.068, 8.363, 13.24], [13.403, 11.637, 12.69], [2.446, 6.536, 13.714], [0.009, 14.025, 7.393], [6.38, 12.127, 8.013], [3.297, 14.245, 7.085], [8.462, 11.331, 6.945], [10.081, 13.041, 3.352], [2.235, 2.349, 12.562], [7.039, 0.417, 5.254], [1.854, 0.617, 14.378], [3.801, 1.03, 11.103], [12.408, 12.097, 0.456], [12.316, 8.761, 4.969], [4.657, 11.947, 4.09], [1.654, 12.318, 6.652]], "Ge": [[10.818, 13.634, 13.819], [4.602, 3.08, 9.901], [12.395, 7.951, 2.603], [6.012, 5.573, 6.58], [9.521, 9.706, 10.315], [4.227, 14.34, 14.45], [4.105, 5.959, 3.181], [10.293, 3.648, 9.248], [8.577, 2.484, 3.527], [8.998, 13.411, 5.614], [6.237, 9.074, 4.346], [2.275, 0.46, 4.949], [1.553, 7.566, 1.288], [1.475, 5.78, 8.684], [5.335, 13.293, 6.073], [13.573, 5.424, 9.283], [7.027, 1.596, 7.401], [12.697, 2.577, 11.864], [12.472, 12.987, 6.515], [7.837, 6.278, 3.037], [5.868, 6.94, 12.423], [10.621, 10.48, 14.384], [3.135, 8.973, 11.027]], "Te": [[1.671, 12.654, 3.926], [10.751, 0.372, 6.928], [12.563, 5.336, 11.749], [7.982, 7.595, 5.517], [1.012, 5.711, 2.992], [7.914, 8.235, 13.394], [6.101, 4.402, 4.104], [3.059, 9.306, 2.519], [3.241, 11.492, 10.304], [0.97, 8.412, 8.033], [10.229, 1.834, 11.132], [1.242, 13.161, 12.74], [14.475, 1.481, 5.524], [3.074, 5.039, 10.672], [3.283, 2.068, 3.198], [11.987, 13.485, 11.46], [4.44, 10.011, 5.994], [0.735, 8.059, 11.1], [12.48, 12.231, 4.01], [12.317, 6.356, 6.034], [3.999, 4.837, 0.581], [7.096, 14.34, 9.345], [9.855, 7.38, 8.925], [7.273, 2.369, 1.13], [8.83, 3.472, 7.061], [3.482, 6.703, 5.873], [0.438, 1.815, 10.673], [0.335, 9.416, 5.318], [0.6, 11.616, 9.485], [4.693, 2.82, 7.291], [7.037, 3.77, 10.497], [8.664, 12.125, 13.842], [13.044, 2.025, 14.394], [12.821, 5.407, 2.109], [12.069, 10.892, 8.027], [2.18, 11.206, 0.166], [8.179, 4.744, 14.385], [12.606, 3.354, 8.064], [1.828, 4.44, 6.42], [10.002, 4.743, 3.381], [4.506, 8.104, 8.939], [11.419, 9.298, 12.108], [5.815, 1.084, 12.816], [10.031, 8.766, 1.825], [10.892, 1.071, 2.87], [5.148, 0.188, 2.402], [13.968, 9.074, 0.829], [4.798, 11.838, 14.08], [7.254, 11.254, 3.4]]}}, "structure_relaxed_by_dft": {"cubic_cell_side_angstrom": 14.539, "positions_angstrom": {"As": [[6.755, 7.525, 2.305], [7.135, 9.803, 11.284], [13.249, 7.206, 8.035], [10.196, 5.649, 10.865], [9.845, 11.783, 8.994], [6.599, 7.535, 10.438], [5.627, 4.861, 13.513], [10.684, 1.823, 0.455], [3.649, 8.558, 13.116], [13.26, 12.064, 12.631], [1.954, 6.749, 13.25], [0.17, 13.331, 7.96], [6.361, 12.113, 7.875], [3.417, 14.196, 7.145], [8.477, 11.325, 6.925], [10.19, 13.228, 3.453], [2.52, 2.417, 12.634], [7.229, 0.421, 5.253], [1.962, 0.81, 14.489], [4.043, 0.916, 11.291], [12.401, 12.503, 0.436], [12.16, 8.389, 4.792], [4.812, 12.014, 3.981], [2.061, 12.093, 6.838]], "Ge": [[10.762, 14.057, 13.98], [4.868, 2.877, 10.013], [12.287, 7.92, 2.291], [5.57, 5.455, 6.731], [9.464, 9.76, 10.441], [4.291, 14.437, 0.078], [4.487, 6.737, 2.739], [10.323, 3.664, 9.322], [8.87, 2.654, 3.741], [9.142, 13.448, 5.728], [6.682, 9.134, 4.232], [2.224, 0.354, 5.105], [1.305, 7.721, 0.967], [1.692, 5.255, 8.511], [5.436, 13.359, 5.971], [13.865, 5.145, 9.313], [7.185, 1.586, 7.39], [12.705, 2.305, 11.893], [12.633, 12.712, 6.704], [7.887, 6.07, 3.942], [5.629, 7.212, 12.705], [10.59, 10.869, 14.48], [2.954, 9.059, 10.792]], "Te": [[1.775, 12.488, 4.172], [10.966, 0.13, 7.161], [12.716, 5.409, 11.699], [8.222, 7.82, 5.872], [0.576, 5.901, 2.701], [7.54, 8.756, 13.667], [6.23, 4.128, 4.455], [3.206, 8.995, 2.199], [2.706, 11.597, 10.205], [1.26, 7.699, 7.274], [9.267, 2.168, 11.212], [1.181, 13.489, 12.799], [14.526, 1.433, 5.823], [3.452, 4.955, 10.568], [3.376, 2.052, 3.499], [11.836, 13.98, 11.497], [4.557, 9.859, 5.57], [0.608, 7.985, 11.166], [12.441, 12.125, 4.147], [12.302, 6.0, 5.931], [3.721, 5.068, 0.847], [7.122, 14.28, 9.262], [10.112, 7.556, 9.086], [7.475, 2.507, 1.341], [8.924, 3.558, 7.11], [3.411, 6.407, 5.197], [0.643, 1.793, 10.896], [14.506, 9.482, 5.282], [14.46, 11.179, 9.575], [4.787, 2.748, 7.389], [7.14, 3.969, 10.789], [8.615, 12.506, 13.948], [13.297, 2.076, 14.491], [12.865, 5.547, 1.175], [11.846, 10.498, 7.892], [1.988, 11.577, 0.199], [7.958, 5.045, 0.216], [12.666, 3.01, 8.405], [1.504, 3.865, 6.138], [10.096, 5.005, 3.119], [4.632, 8.267, 8.927], [11.401, 9.607, 12.273], [5.978, 1.134, 13.058], [10.005, 9.19, 1.851], [11.246, 1.214, 2.99], [5.228, 0.247, 2.479], [13.919, 9.508, 1.003], [4.633, 11.914, 14.088], [7.478, 11.428, 3.304]]}}, "run_times": ["melt and quench on a learned NEP in LAMMPS, and an anneal on PET-MAD-S 1.6, 6 runs (96 to 104 atoms): 927 to 1,363 s each on 4 vCPUs (AMD EPYC, Intel Xeon).", "r²SCAN+rVV10 relaxation in VASP, 6 runs (96 to 104 atoms): 539 to 1,851 s each on 16 vCPUs (AMD EPYC).", "r²SCAN response to a field in VASP, 4 runs (96 to 104 atoms): 1,573 to 3,068 s each on 16 vCPUs (AMD EPYC, Intel Xeon).", "r²SCAN+rVV10 force constants in VASP, 4 runs (96 to 104 atoms): 568 to 845 s each on 16 vCPUs (AMD EPYC, Intel Xeon).", "r²SCAN+rVV10 elastic constants in VASP, 6 runs (96 to 104 atoms): 710 to 1,545 s each on 16 vCPUs (AMD EPYC, Intel Xeon).", "HSE06 levels in VASP, 4 runs (96 to 104 atoms): 160 to 294 s each on 16 vCPUs (AMD EPYC).", "r²SCAN optical spectrum in VASP, 4 runs (96 to 104 atoms): 364 to 485 s each on 16 vCPUs (AMD EPYC, Intel Xeon)."]}